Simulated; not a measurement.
{"formula": "Ca4Bi2S", "space_group": "I4/mmm", "property": "effective masses", "method": {"name": "r²SCAN+rVV10 without spin–orbit coupling or phonons, as the bare bands' conductivity masses, averaged over each edge's carriers at 300 K", "program": "The DFT code and BoltzTraP2 26.3.1"}, "notes": ["A carrier's mass is the harmonic mean over directions.", "The distance to the next band is the least at one k-point, among the states within 0.1 eV of the edge.", "Spin–orbit coupling on its heavy atoms can change the masses markedly.", "Coordinates of k are in the reciprocal axes of the conventional cell.", "The remaining notes are on the crystal's structure and ground state.", "Without spin–orbit coupling, the gap in r²SCAN+rVV10 of a compound of Pb, Bi or Po can be far wider than the real one, as it is in PbTe and Bi₂Te₃.", "With spin–orbit coupling a gap in r²SCAN+rVV10 is usually too narrow, so it needn't be nearer the real one than the gap without."], "caution": "Some of these results are doubtful; see the notes after them.", "structure": {"cell": {"a": 5.158, "c": 16.566}, "sites": [["Ca", "4c", 0, 0.5, 0], ["Ca", "4e", 0, 0, 0.1738], ["Bi", "4e", 0, 0, 0.3641], ["S", "2a", 0, 0, 0]], "relaxed_in": "r²SCAN+rVV10", "starting_structure": "a calculated one from the Alexandria database"}, "values": {"electron_mass_mₑ": 0.38, "electron_masses_by_direction_mₑ": {"in the ab plane": 0.29, "along c": 1.1}, "electron_density_of_states_mass_mₑ": 0.44, "effective_density_of_conduction_states_at_300_K_per_cm3": 7.4e+18, "conduction_bottom_at": "zone-boundary point k = (0, 0, 1)", "distance_to_the_next_conduction_band_eV": 0.03, "hole_mass_mₑ": 0.34, "hole_masses_by_direction_mₑ": {"in the ab plane": 0.75, "along c": 0.16}, "hole_density_of_states_mass_mₑ": 0.43, "effective_density_of_valence_states_at_300_K_per_cm3": 7e+18, "valence_top_at": "Γ", "distance_to_the_next_valence_band_eV": 0.15}, "ground_state": {"method": "r²SCAN+rVV10", "program": "dft", "energy_above_hull_meV_per_atom": 64, "magnetic_order": "none"}, "notes_on_the_results": {"notes": ["HSE06 puts the conduction bottom at Γ, so the electrons' masses may differ from these.", "Spin–orbit coupling may invert these bands, which would make these masses false."], "on_the_method": {"known_error": "Spin–orbit coupling takes much of this crystal's gap, so these masses can be far off, which our tests don't cover."}}, "run_times": {"this_property": ["r²SCAN+rVV10 single point with band energies, 2 runs (7 atoms, 75 k-points): 11 s (bands at 30 k-points) and 20 s (bands at 75 k-points) on 4 vCPUs (AMD EPYC).", "r²SCAN+rVV10 single point with band energies, 4 runs (7 atoms, 75 k-points): from 8 s (bands at 104 k-points) to 10 s (bands at 320 k-points) on 16 vCPUs (AMD EPYC), summing to 37 s.", "BoltzTraP2, band interpolation and Boltzmann transport (7 atoms, 6 bands, 388 irreducible k-points): 12 s on 4 vCPUs (AMD EPYC).", "Together these used 13 vCPU-minutes."]}}